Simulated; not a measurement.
{"series": "On MgCl₂(10-14), one Mg atom takes one CH₃ after another", "what_changes": "their number", "about": "These values are gathered from the members' own records, and the series may have further members that aren't given here. A pair of members is compared in the methods that have both. The methods disagree on it if two put it in opposite orders, each by more than any stated margin, and it's otherwise too close to tell if one is within that margin. Signs are counted likewise. A percentage is null where the mean size is within the margin. Agreement between methods doesn't show that they're right.", "quantities": [{"quantity": "the energy to take up the last ligand from its acid, in eV", "methods_and_checks": ["A model of a step in thermal atomic layer etching. Materials and reagents are varied systematically, so this pair needn't be a known or workable etch. Each value is the energy of its equation's right side less the left, so a large positive one is a very unfavourable step. What isn't in square brackets is a gas. Each gas is the one written molecule, though some would condense or form dimers, as those of Al and Ga do strongly. Plane-wave PAW DFT, with no zero-point terms. Learned potentials proposed the structures, r²SCAN+rVV10 converged them, and any other method is a single point on those. RPBE has no dispersion term, so can put a state that dispersion binds, as it does a large adsorbed molecule, far too high. This sort missed our check against the temperatures at which chlorosilanes and TiCl₄ begin to etch fluoride powders, which tests only an order. Over 17 cases, the energy of an atom's whole removal from one flat face in r²SCAN+rVV10 put 28 of 38 like pairs (74%) in the measured order, where the mark was 75% and chance gives 50%. Those cases rest on seven slabs, and no other ligand or sort of surface was tested. With two or more ligands on the atom, one search alone can miss a far lower form. "], "members": [{"member": "1", "note": "[surface] + CH₄ → [Mg with 1 CH₃] + HCl.", "r²SCAN+rVV10": 2.84, "HSE06-D3(BJ)": 2.81, "rev-vdW-DF2": 2.71, "RPBE": 2.7, "ωB97M-V": 2.79}, {"member": "2", "note": "[Mg with 1 CH₃] + CH₄ → [Mg with 2 CH₃] + HCl.", "r²SCAN+rVV10": 2.9, "HSE06-D3(BJ)": 2.86, "rev-vdW-DF2": 2.8, "RPBE": 2.81, "ωB97M-V": 2.87}], "agreement": {"margin": 0.03, "all methods but RPBE": {"on_each_member's_sign": {"agree": 2, "disagree": 0}, "on_each_pair's_order": {"agree": 1, "disagree": 0}}, "all methods": {"on_each_member's_sign": {"agree": 2, "disagree": 0}, "on_each_pair's_order": {"agree": 1, "disagree": 0}}, "HSE06-D3(BJ) against r²SCAN+rVV10": {"on_each_member's_sign": {"agree": 2, "disagree": 0}, "on_each_pair's_order": {"agree": 1, "disagree": 0}, "mean_difference": -0.035, "mean_absolute_difference_as_percent_of_the_mean_size": 1.2, "mean_absolute_difference_in_changes_between_members_as_percent_of_their_mean_size": 16.7}, "rev-vdW-DF2 against r²SCAN+rVV10": {"on_each_member's_sign": {"agree": 2, "disagree": 0}, "on_each_pair's_order": {"agree": 1, "disagree": 0}, "mean_difference": -0.115, "mean_absolute_difference_as_percent_of_the_mean_size": 4.0, "mean_absolute_difference_in_changes_between_members_as_percent_of_their_mean_size": 50.0}, "ωB97M-V against r²SCAN+rVV10": {"on_each_member's_sign": {"agree": 2, "disagree": 0}, "on_each_pair's_order": {"agree": 1, "disagree": 0}, "mean_difference": -0.04, "mean_absolute_difference_as_percent_of_the_mean_size": 1.4, "mean_absolute_difference_in_changes_between_members_as_percent_of_their_mean_size": 33.3}, "RPBE against r²SCAN+rVV10": {"on_each_member's_sign": {"agree": 2, "disagree": 0}, "on_each_pair's_order": {"agree": 1, "disagree": 0}, "mean_difference": -0.115, "mean_absolute_difference_as_percent_of_the_mean_size": 4.0, "mean_absolute_difference_in_changes_between_members_as_percent_of_their_mean_size": 83.3}}}, {"quantity": "the energy for the atom to leave with its ligands, in eV", "methods_and_checks": ["A model of a step in thermal atomic layer etching. Materials and reagents are varied systematically, so this pair needn't be a known or workable etch. Each value is the energy of its equation's right side less the left, so a large positive one is a very unfavourable step. What isn't in square brackets is a gas. Each gas is the one written molecule, though some would condense or form dimers, as those of Al and Ga do strongly. Plane-wave PAW DFT, with no zero-point terms. Learned potentials proposed the structures, r²SCAN+rVV10 converged them, and any other method is a single point on those. RPBE has no dispersion term, so can put a state that dispersion binds, as it does a large adsorbed molecule, far too high. This sort missed our check against the temperatures at which chlorosilanes and TiCl₄ begin to etch fluoride powders, which tests only an order. Over 17 cases, the energy of an atom's whole removal from one flat face in r²SCAN+rVV10 put 28 of 38 like pairs (74%) in the measured order, where the mark was 75% and chance gives 50%. Those cases rest on seven slabs, and no other ligand or sort of surface was tested. With two or more ligands on the atom, one search alone can miss a far lower form. "], "members": [{"member": "1", "note": "[Mg with 1 CH₃] → [vacancy] + MgCl(CH₃).", "r²SCAN+rVV10": 2.8, "HSE06-D3(BJ)": 2.84, "rev-vdW-DF2": 2.45, "RPBE": 1.38, "ωB97M-V": 2.77}, {"member": "2", "note": "[Mg with 2 CH₃] → [vacancy] + Mg(CH₃)₂.", "r²SCAN+rVV10": 2.34, "HSE06-D3(BJ)": 2.35, "rev-vdW-DF2": 1.95, "RPBE": 0.86, "ωB97M-V": 2.27}], "agreement": {"margin": 0.03, "all methods but RPBE": {"on_each_member's_sign": {"agree": 2, "disagree": 0}, "on_each_pair's_order": {"agree": 1, "disagree": 0}}, "all methods": {"on_each_member's_sign": {"agree": 2, "disagree": 0}, "on_each_pair's_order": {"agree": 1, "disagree": 0}}, "HSE06-D3(BJ) against r²SCAN+rVV10": {"on_each_member's_sign": {"agree": 2, "disagree": 0}, "on_each_pair's_order": {"agree": 1, "disagree": 0}, "mean_difference": 0.025, "mean_absolute_difference_as_percent_of_the_mean_size": 1.0, "mean_absolute_difference_in_changes_between_members_as_percent_of_their_mean_size": 6.5}, "rev-vdW-DF2 against r²SCAN+rVV10": {"on_each_member's_sign": {"agree": 2, "disagree": 0}, "on_each_pair's_order": {"agree": 1, "disagree": 0}, "mean_difference": -0.37, "mean_absolute_difference_as_percent_of_the_mean_size": 14.4, "mean_absolute_difference_in_changes_between_members_as_percent_of_their_mean_size": 8.7}, "ωB97M-V against r²SCAN+rVV10": {"on_each_member's_sign": {"agree": 2, "disagree": 0}, "on_each_pair's_order": {"agree": 1, "disagree": 0}, "mean_difference": -0.05, "mean_absolute_difference_as_percent_of_the_mean_size": 1.9, "mean_absolute_difference_in_changes_between_members_as_percent_of_their_mean_size": 8.7}, "RPBE against r²SCAN+rVV10": {"on_each_member's_sign": {"agree": 2, "disagree": 0}, "on_each_pair's_order": {"agree": 1, "disagree": 0}, "mean_difference": -1.45, "mean_absolute_difference_as_percent_of_the_mean_size": 56.4, "mean_absolute_difference_in_changes_between_members_as_percent_of_their_mean_size": 13.0}}}, {"quantity": "the energy of the whole removal from this site, in eV", "methods_and_checks": ["A model of a step in thermal atomic layer etching. Materials and reagents are varied systematically, so this pair needn't be a known or workable etch. Each value is the energy of its equation's right side less the left, so a large positive one is a very unfavourable step. What isn't in square brackets is a gas. Each gas is the one written molecule, though some would condense or form dimers, as those of Al and Ga do strongly. Plane-wave PAW DFT, with no zero-point terms. Learned potentials proposed the structures, r²SCAN+rVV10 converged them, and any other method is a single point on those. RPBE has no dispersion term, so can put a state that dispersion binds, as it does a large adsorbed molecule, far too high. This sort missed our check against the temperatures at which chlorosilanes and TiCl₄ begin to etch fluoride powders, which tests only an order. Over 17 cases, the energy of an atom's whole removal from one flat face in r²SCAN+rVV10 put 28 of 38 like pairs (74%) in the measured order, where the mark was 75% and chance gives 50%. Those cases rest on seven slabs, and no other ligand or sort of surface was tested. With two or more ligands on the atom, one search alone can miss a far lower form. "], "members": [{"member": "1", "note": "[surface] + CH₄ → [vacancy] + MgCl(CH₃) + HCl.", "r²SCAN+rVV10": 5.64, "HSE06-D3(BJ)": 5.65, "rev-vdW-DF2": 5.16, "RPBE": 4.08, "ωB97M-V": 5.56}, {"member": "2", "note": "[surface] + 2 CH₄ → [vacancy] + Mg(CH₃)₂ + 2 HCl.", "r²SCAN+rVV10": 8.07, "HSE06-D3(BJ)": 8.02, "rev-vdW-DF2": 7.46, "RPBE": 6.37, "ωB97M-V": 7.93}], "agreement": {"margin": 0.03, "all methods but RPBE": {"on_each_member's_sign": {"agree": 2, "disagree": 0}, "on_each_pair's_order": {"agree": 1, "disagree": 0}}, "all methods": {"on_each_member's_sign": {"agree": 2, "disagree": 0}, "on_each_pair's_order": {"agree": 1, "disagree": 0}}, "HSE06-D3(BJ) against r²SCAN+rVV10": {"on_each_member's_sign": {"agree": 2, "disagree": 0}, "on_each_pair's_order": {"agree": 1, "disagree": 0}, "mean_difference": -0.02, "mean_absolute_difference_as_percent_of_the_mean_size": 0.4, "mean_absolute_difference_in_changes_between_members_as_percent_of_their_mean_size": 2.5}, "rev-vdW-DF2 against r²SCAN+rVV10": {"on_each_member's_sign": {"agree": 2, "disagree": 0}, "on_each_pair's_order": {"agree": 1, "disagree": 0}, "mean_difference": -0.545, "mean_absolute_difference_as_percent_of_the_mean_size": 8.0, "mean_absolute_difference_in_changes_between_members_as_percent_of_their_mean_size": 5.3}, "ωB97M-V against r²SCAN+rVV10": {"on_each_member's_sign": {"agree": 2, "disagree": 0}, "on_each_pair's_order": {"agree": 1, "disagree": 0}, "mean_difference": -0.11, "mean_absolute_difference_as_percent_of_the_mean_size": 1.6, "mean_absolute_difference_in_changes_between_members_as_percent_of_their_mean_size": 2.5}, "RPBE against r²SCAN+rVV10": {"on_each_member's_sign": {"agree": 2, "disagree": 0}, "on_each_pair's_order": {"agree": 1, "disagree": 0}, "mean_difference": -1.63, "mean_absolute_difference_as_percent_of_the_mean_size": 23.8, "mean_absolute_difference_in_changes_between_members_as_percent_of_their_mean_size": 5.8}}}, {"quantity": "the energy of the whole removal from the bulk crystal, in eV", "methods_and_checks": ["A model of a step in thermal atomic layer etching. Materials and reagents are varied systematically, so this pair needn't be a known or workable etch. Each value is the energy of its equation's right side less the left, so a large positive one is a very unfavourable step. What isn't in square brackets is a gas. Each gas is the one written molecule, though some would condense or form dimers, as those of Al and Ga do strongly. Plane-wave PAW DFT, with no zero-point terms. Learned potentials proposed the structures, r²SCAN+rVV10 converged them, and any other method is a single point on those. RPBE has no dispersion term, so can put a state that dispersion binds, as it does a large adsorbed molecule, far too high. This sort missed our check against the temperatures at which chlorosilanes and TiCl₄ begin to etch fluoride powders, which tests only an order. Over 17 cases, the energy of an atom's whole removal from one flat face in r²SCAN+rVV10 put 28 of 38 like pairs (74%) in the measured order, where the mark was 75% and chance gives 50%. Those cases rest on seven slabs, and no other ligand or sort of surface was tested. With two or more ligands on the atom, one search alone can miss a far lower form. "], "members": [{"member": "1", "note": "[Mg's share of the crystal] + CH₄ → MgCl(CH₃) + HCl.", "r²SCAN+rVV10": 4.96, "HSE06-D3(BJ)": 4.96, "rev-vdW-DF2": 4.51, "RPBE": 3.62, "ωB97M-V": 4.87}, {"member": "2", "note": "[Mg's share of the crystal] + 2 CH₄ → Mg(CH₃)₂ + 2 HCl.", "r²SCAN+rVV10": 7.4, "HSE06-D3(BJ)": 7.32, "rev-vdW-DF2": 6.81, "RPBE": 5.92, "ωB97M-V": 7.24}], "agreement": {"margin": 0.03, "all methods but RPBE": {"on_each_member's_sign": {"agree": 2, "disagree": 0}, "on_each_pair's_order": {"agree": 1, "disagree": 0}}, "all methods": {"on_each_member's_sign": {"agree": 2, "disagree": 0}, "on_each_pair's_order": {"agree": 1, "disagree": 0}}, "HSE06-D3(BJ) against r²SCAN+rVV10": {"on_each_member's_sign": {"agree": 2, "disagree": 0}, "on_each_pair's_order": {"agree": 1, "disagree": 0}, "mean_difference": -0.04, "mean_absolute_difference_as_percent_of_the_mean_size": 0.6, "mean_absolute_difference_in_changes_between_members_as_percent_of_their_mean_size": 3.3}, "rev-vdW-DF2 against r²SCAN+rVV10": {"on_each_member's_sign": {"agree": 2, "disagree": 0}, "on_each_pair's_order": {"agree": 1, "disagree": 0}, "mean_difference": -0.52, "mean_absolute_difference_as_percent_of_the_mean_size": 8.4, "mean_absolute_difference_in_changes_between_members_as_percent_of_their_mean_size": 5.7}, "ωB97M-V against r²SCAN+rVV10": {"on_each_member's_sign": {"agree": 2, "disagree": 0}, "on_each_pair's_order": {"agree": 1, "disagree": 0}, "mean_difference": -0.125, "mean_absolute_difference_as_percent_of_the_mean_size": 2.0, "mean_absolute_difference_in_changes_between_members_as_percent_of_their_mean_size": 2.9}, "RPBE against r²SCAN+rVV10": {"on_each_member's_sign": {"agree": 2, "disagree": 0}, "on_each_pair's_order": {"agree": 1, "disagree": 0}, "mean_difference": -1.41, "mean_absolute_difference_as_percent_of_the_mean_size": 22.8, "mean_absolute_difference_in_changes_between_members_as_percent_of_their_mean_size": 5.7}}}]}